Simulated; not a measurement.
{"formula": "NiPtBi6", "space_group": "C2/m", "property": "Bader charges", "method": {"name": "r²SCAN+rVV10, with Bader's analysis of the density", "program": "our DFT code", "known_error": "In our tests on over 100 crystals, our DFT code's and VASP's mean charges of an element differed by 0.01 e in the median, and by about 0.3 e at most, in perchlorates, where our DFT code's match a calculation with all the electrons."}, "notes": ["Sites are numbered by element in the order of the structure's list, and are given only where an element's atoms differ by 0.05 e or more.", "A Bader charge is not an oxidation state: in a salt it's usually smaller, and in an alloy it also counts how the atoms share the space.", "Our own script averages the atoms' charges, and gives any maximum of the density on a bond between two like atoms of a non-metal or metalloid to those atoms.", "Electrons between the atoms, as in an electride, count as an atom's unless the density has a maximum there.", "The values leave out spin–orbit coupling."], "structure": {"cell": {"a": 13.7, "b": 9.681, "c": 9.699, "beta": 134.98}, "sites": [["Ni", "4e", 0.25, 0.25, 0], ["Pt", "4f", 0.25, 0.25, 0.5], ["Bi", "4i", 0.1534, 0, 0.3086], ["Bi", "4i", 0.1641, 0, 0.9885], ["Bi", "8j", 0.0069, 0.3345, 0.6657], ["Bi", "8j", 0.1653, 0.3409, 0.1584]], "relaxed_in": "r²SCAN+rVV10", "starting_structure": "a calculated one from the Alexandria database"}, "values": {"mean_charges_e": {"Ni": -0.24, "Pt": -0.86, "Bi": 0.18}, "charges_of_unlike_sites_e": {"Bi1": 0.29, "Bi2": 0.07, "Bi3": 0.18, "Bi4": 0.18}, "mean_basin_volumes_Å3": {"Ni": 14.9, "Pt": 24.6, "Bi": 31.1}}, "ground_state": {"method": "r²SCAN+rVV10", "program": "our DFT code", "energy_above_hull_meV_per_atom": 34, "magnetic_order": "none"}, "run_times": {"this_property": ["Our DFT code, r²SCAN+rVV10 single point with Bader charges (16 atoms, 192 k-points): 41 s on 16 vCPUs (Intel Xeon)."]}}